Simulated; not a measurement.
{"formula": "K2N2F", "space_group": "C2/m", "property": "relaxed structure and formation energy", "method": {"name": "r²SCAN", "program": "dft", "known_error": "On compounds other than oxides and halides in our tests, it missed measured formation enthalpies by 0.06 eV per atom and volumes by 1.6% on average. Its competing phases and elements may have used any of our builds. Put on one zero, their energies agreed within 0.13 meV per atom in nine of ten, but about one magnetic run in fifty ended in another state."}, "notes": ["A learned potential took the relaxation's first steps, and DFT finished it. No distortion of lower symmetry was looked for, except any that an order of spins or orbitals brings, so the crystal may be unstable against one.", "The formation energy is relative to bcc K, N₂ molecules and F₂ molecules.", "Our list of phases has no other structure of this formula, so none was compared.", "Its gap is called direct or indirect in the zone of the magnetic cell, which is twice as large as the crystal's primitive cell and folds its bands.", "r²SCAN can choose the wrong magnetic order, or give one to a crystal that really has none."], "caution": "Some of these results are doubtful; see the notes after them.", "values": {"formation_energy_eV_per_atom": -1.264, "energy_above_hull_meV_per_atom": 34, "cohesive_energy_eV_per_atom": 3.7, "band_gap_eV": 0.18, "gap_is_direct": false, "least_direct_gap_eV": 0.3, "density_g_per_cm3": 2.23, "volume_Å3_per_atom": 18.62, "magnetic_order": "antiferromagnetic", "kind_of_order_is_decided_in_this_method": true, "net_moment_μB_per_formula_unit": 0.0, "dimensions_of_bonding": 3, "is_polar": false, "nearest_neighbours_Å": {"N–N": 1.17, "K–F": 2.68}, "neighbours": {"K": "3 F (2 at 2.68 and 1 at 2.78 Å) and 5 N (1 at 2.71, 2 at 2.89 and 2 at 3.03 Å)", "N": "1 N at 1.17 Å and 5 K (1 at 2.71, 2 at 2.89 and 2 at 3.03 Å)", "F": "6 K (4 at 2.68 and 2 at 2.78 Å)"}, "shortest_distances_of_other_pairs_Å": {"K–K": 3.71}, "lowest_mixture_of_other_formulas": [{"formula": "KN2", "space_group": "C2/m", "share_of_atoms": 0.6, "formation_energy_eV_per_atom": -0.21, "structure_is_from": "Alexandria"}, {"formula": "KF", "space_group": "Fm-3m", "share_of_atoms": 0.4, "formation_energy_eV_per_atom": -2.929, "structure_is_from": "the Materials Project"}], "energy_above_that_mixture_meV_per_atom": 34}, "structure": {"cell": {"a": 7.013, "b": 3.858, "c": 7.495, "beta": 113.34}, "sites": [["K", "4i", 0.2467, 0, 0.7873], ["N", "4i", 0.4501, 0, 0.5467], ["F", "2a", 0, 0, 0]], "relaxed_in": "r²SCAN", "before_relaxation": {"source": "a calculated one from the Alexandria database", "space_group": "C2/m", "cell": {"a": 7.071, "b": 3.884, "c": 7.683, "beta": 112.75}, "sites": [["K", "4i", 0.2494, 0, 0.7847], ["N", "4i", 0.4541, 0, 0.55], ["F", "2a", 0, 0, 0]]}}, "notes_on_the_results": {"notes": ["The hull is built from a list of measured and predicted phases of these elements, in the same method. Most of those were relaxed by a learned potential and then loosely by DFT, which in a few left the potential's cell as it was. Unlike the crystal, the competing phases and elements weren't searched for opposed orders of spins that no one atom holds, which could lower some of them.", "The relaxed crystal is itself among the listed phases, one from Alexandria.", "Each spin is spread over several atoms or lies between them. The spin density's absolute value adds up to 0.81 μB per formula unit, and the moments within atomic spheres, without their signs, to 0.25. The state that counts as parallel spins has a net moment of 0.97 μB per formula unit.", "In its magnetic order, a distortion strains the crystal by up to 0.6%, which is averaged out in the structure that is given.", "In r²SCAN, a gap as narrow as this crystal's is often half the real one, or less."]}, "run_times": {"relaxation_and_ground_state": ["The learned potential PET-MAD, first guess at the structure, which DFT may not use (5 atoms): 16 s on 4 vCPUs (AMD EPYC).", "r²SCAN single point, 8 runs (5 atoms): from 5 s (405 k-points, light settings) to 21 s (480 k-points, spin-polarised, light settings) on 4 vCPUs, summing to 94 s.", "r²SCAN single point, 6 runs (spin-polarised): from 9 s (10 atoms, 200 k-points, light settings) to 20 s (10 atoms, 240 k-points, light settings) on 16 vCPUs (Intel Xeon), summing to 87 s.", "r²SCAN relaxation, 3 runs (5 atoms): from 8 s (500 k-points, 5 steps) to 25 s (980 k-points, spin-polarised, 9 steps) on 16 vCPUs, summing to 44 s.", "r²SCAN single point, 24 runs (spin-polarised): from 17 s (5 atoms, 192 k-points, light settings) to 3.1 min (10 atoms, 512 k-points) on 4 vCPUs (Intel Xeon), summing to 29 min.", "r²SCAN single point, 2 runs (10 atoms, 1,152 k-points, spin-polarised): 56 s to 2.1 min each on 16 vCPUs (Intel Xeon).", "r²SCAN relaxation (10 atoms, 225 k-points, spin-polarised, 5 steps): 22 s on 16 vCPUs (Intel Xeon).", "r²SCAN single point with band energies (10 atoms, 512 k-points, bands at 360 k-points, spin-polarised): 3.3 min on 16 vCPUs (Intel Xeon).", "r²SCAN single point with band energies, 2 runs (10 atoms, 512 k-points, spin-polarised): 2.0 min (bands at 53 k-points) and 3.8 min (bands at 30 k-points) on 4 vCPUs (Intel Xeon).", "Together these used 4.8 vCPU-hours."]}}